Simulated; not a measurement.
{"formula": "HfTiO4", "space_group": "P-1", "property": "point defect", "of": {"defect": "Al on Hf's site"}, "method": {"name": "r²SCAN supercell at one k-point, searched from several starting structures in PBEsol, relaxed in VASP, given its energies by single points in our DFT code, corrected for its size, and set against HSE06's band edges, with VASP's changes of energy in a larger supercell of 192 atoms", "program": "VASP 6.6.1 for the supercells' structures, with our DFT code for their energies, our DFT code for the band edges and the permittivity, and pydefect 0.10.1 for the correction", "known_error": "Twenty-four acceptors' levels were 0.26 eV from measured ones on average, and mostly too deep; formation energies were 0.5 eV off for Schottky and Frenkel pairs, nearly all in halides, and a like calculation of neutral oxygen vacancies was 0.8 eV off; those tests had no larger supercell, with which 21 acceptors' error fell from 0.22 to 0.16 eV. All those tests but the oxygen vacancies' had VASP's energies for the supercells, and not our DFT code's. The cells weren't relaxed again in our DFT code, which would usually change the energies only slightly. A capture's relaxation and emission peak are more sensitive to that."}, "notes": ["Charges from +3 to −1 were calculated, in a supercell of 96 atoms whose images lie 10.7 Å apart. There, at one mean-value k-point, away from Γ, VASP relaxed 54 defect structures with PBEsol, and then, with r²SCAN, the best at each charge that the defect held. A relaxation stops, often at its first step in the second functional, once it is predicted to gain under 4 meV more in the first or 8 meV in the second, and that gain is counted. One that runs out of steps may have up to 50 meV left. The size correction (after Kumagai and Oba) uses a static permittivity of 18 to 30 by axis.", "The remaining notes are on the crystal's structure and ground state.", "In a wide-gap oxide of Ti, V, Nb, Ta, Mo or W, the gap in r²SCAN is typically 0 to 15% below the measured edge of absorption, by our tests."], "caution": "Some of these results are doubtful; see the notes after them.", "structure": {"cell": {"a": 4.88, "b": 5.021, "c": 5.354, "alpha": 94.65, "beta": 92.22, "gamma": 94.22}, "sites": [["Hf", "2i", 0.0248, 0.2801, 0.2184], ["Ti", "2i", 0.473, 0.2427, 0.6911], ["O", "2i", 0.218, 0.0831, 0.8826], ["O", "2i", 0.2474, 0.5915, 0.0779], ["O", "2i", 0.2557, 0.524, 0.5628], ["O", "2i", 0.291, 0.0434, 0.3849]], "relaxed_in": "r²SCAN", "starting_structure": "an ordered model of a disordered alloy, made by putting other elements into a structure from the Materials Project or the Crystallography Open Database and relaxing it with the learned potential PET-OMat"}, "values": {"host_band_gap_eV": 4.92, "stable_charges": [3, 2, 1, -1], "transition_levels": [{"charges": "+3/+2", "above_valence_band_eV": 0.07, "below_conduction_band_eV": 4.85}, {"charges": "+2/+1", "above_valence_band_eV": 0.85, "below_conduction_band_eV": 4.06}, {"charges": "+1/-1", "above_valence_band_eV": 1.25, "below_conduction_band_eV": 3.67}], "formation_energy_with_fermi_level_at_valence_band_top_eV": {"+3": 0.03, "+2": 0.09, "+1": 0.94, "0": 2.53, "-1": 3.44}, "formation_energy_with_fermi_level_in_mid_gap_eV": 0.99, "growth_for_these_energies": {"favours_the_defect": "most", "chemical_potentials_from_elements_at_0_K_eV": {"Al": -6.62, "Hf": -9.21}, "in_equilibrium_with": ["the phases into which the crystal would decompose, in its place", "O₂ gas at 1000 K and 1 bar", "solid HfO₂ from the Materials Project", "solid Al₂O₃ from the Materials Project"]}, "unpaired_electrons": {"+3": 0, "+2": 1, "+1": 0, "-1": 0}, "capture_of_a_carrier": {"charge_before": 0, "captures": "electron", "zero_phonon_line_eV": 4.0, "relaxation_energy_eV": null, "mean_phonon_energy_meV": null, "huang_rhys_factor": null, "classical_barrier_to_nonradiative_capture_eV": null, "emission_peak_if_radiative_eV": null, "emission_width_at_300_K_eV": null}}, "ground_state": {"method": "r²SCAN", "program": "our DFT code", "energy_above_hull_meV_per_atom": 16, "magnetic_order": "none"}, "notes_on_the_results": {"notes": ["Aligned by the mean electrostatic potential, HSE06's valence-band top lies 0.67 eV below r²SCAN's, and its conduction-band bottom 0.63 eV above r²SCAN's, whose gap is 3.61 eV with the supercell's settings. These values leave out spin–orbit coupling, which hardly changes the ground state's gap. Unless it is said below, a deep level stays put while those edges move, so its depth changes by that edge's shift.", "The formation energies and levels are from single points in our DFT code with r²SCAN, at the same k-point, on the structures that VASP relaxed: the perfect cell's and the defect's at charges of +3, +2, +1, 0 and −1, and also as the trapped hole distorts it. The elements' energies are our DFT code's too, as the chemical potentials are. The structures, the spins, the orbitals that decide which states count, the changes in the larger supercell and the relaxation that follows a capture are VASP's. So are r²SCAN's own gap and band edges above, and the energy by which the perfect crystal traps a carrier, which therefore compares only roughly with the energies here.", "With r²SCAN, VASP also relaxed the states that are stable or nearly so in a larger supercell, of 192 atoms whose images lie 13.5 Å apart, and corrected them likewise. That changed their energies by +0.29 eV at +3, +0.12 eV at +2, +0.04 eV at +1, −0.02 eV at 0 and +0.01 eV at −1. The results include those changes, while the structures, the relaxation that follows a capture and any other state's energy are the first cell's. Counting from the valence-band top, the first cell alone gave (+3/+2) at 0.24 eV; (+2/+1) at 0.93 eV; (+1/−1) at 1.27 eV. A still larger cell might move (+3/+2) by up to as much again, either way.", "The level (+1/−1) takes more than one electron at once (negative U), and there the charge 0 lies 0.34 eV higher.", "At a charge of −1, it has 6 O at 1.90 to 2.06 Å, where Hf had 7 O at 2.05 to 2.33 Å (of which 1 O is now 3.03 Å away), and lies 0.3 Å off the site. At a charge of +1, it has 6 O at 1.90 to 1.99 Å, where Hf had 7 O at 2.05 to 2.33 Å (of which 1 O is now 2.72 Å away), and lies 0.4 Å off the site, and one O atom has moved 1.0 Å off its site, and two O have formed a bond of 1.52 Å. At a charge of +2, with one unpaired electron and 76% of the atoms' spin on two O, it has 6 O at 1.83 to 2.04 Å, where Hf had 7 O at 2.05 to 2.33 Å (of which 1 O is now 2.82 Å away), and lies 0.6 Å off the site, and one O atom has moved 1.1 Å off its site, and two O have formed a bond of 1.36 Å. At a charge of +3, it has 5 O at 1.81 to 1.96 Å, where Hf had 7 O at 2.05 to 2.33 Å (of which 2 O are now 2.62 to 2.79 Å away), and lies 0.7 Å off the site, and one O atom has moved 1.5 Å off its site, and two O have formed a bond of 1.46 Å.", "These energies put the crystal 16 meV per atom above its competing phases of other formulas, which is within the functional's error, so it is taken as level with them, which narrows the chemical potentials' range or fixes them.", "At a charge of 0 the defect can capture an electron from the conduction-band bottom, which frees 4.00 eV. The energy that the atoms then give to phonons is too sensitive to the small forces that were left on the initial structure, so it isn't given, and nor is what follows from it. Any error in HSE06's gap passes into these energies. This capture is at the level (0/−1), 0.91 eV above the valence-band top and 4.00 eV below the conduction-band bottom. That isn't among the levels above, since the state at a charge of 0 misses being stable by 0.34 eV where it comes nearest. In that state, with one unpaired electron and 40% of the atoms' spin on one O, it has 6 O at 1.88 to 2.05 Å, where Hf had 7 O at 2.05 to 2.33 Å (of which 1 O is now 2.96 Å away), and lies 0.3 Å off the site. The electron is taken from its band's edge, though by this method it first traps itself in this crystal, by 0.62 eV, which would lower the zero-phonon line by as much.", "That near the valence-band top, and at so high a charge, (+3/+2) may not lie in the gap at all, given the error of the correction for the cell's size.", "O₂ is taken as no richer than at 1000 K and 1 bar, and all else is at 0 K. With the Fermi level less than 1.47 eV below the conduction-band bottom its energy is below zero, so it would form until it had pushed the Fermi level back.", "The level (+3/+2) lies inside r²SCAN's own valence band, and would leave the gap if it moved with that edge to HSE06's. By this method, the last hole at a charge of +3 is bound hardly more deeply, if at all, than one that traps itself in the perfect crystal, which gains 0.48 eV with its self-interaction avoided. So it may belong or pass to the host, and that charge may not be stable. This Al has no valence electron left to give once the defect's charge is −1, so at +1 and +3 the further holes are on the host's atoms. Only the nearest neighbours are listed, so longer bonds may be left out. In such a compound of Ti, HSE06's gap may be too wide as well as too narrow, and the levels' depths err with it. The edges' error also passes into the formation energies of charged states, and of those with a shallow or localised carrier."]}, "run_times": {"this_property": ["Our DFT code, r²SCAN single point, 8 runs: from 9 s (12 atoms, 80 k-points) to 5.2 min (96 atoms, 1 k-point, spin-polarised) on 4 vCPUs (Intel Xeon), summing to 16 min.", "Our DFT code, HSE06 single point with band energies (12 atoms, 48 k-points, bands at 8 k-points): 93 s on 16 vCPUs (AMD EPYC).", "Our DFT code, r²SCAN single point with band energies, 2 runs (12 atoms, 160 k-points): 17 s (bands at 4 k-points) and 17 s (bands at 18 k-points) on 4 vCPUs (Intel Xeon).", "Our DFT code, r²SCAN DFPT Γ-point phonons, permittivity and Born charges with their ground state (12 atoms, 80 k-points, further k-points of its own for the field's response): 1.7 min on 4 vCPUs (Intel Xeon Platinum 8488C).", "pydefect, finite-size charge corrections, 71 runs: 1 to 4 s each on 4 vCPUs, summing to 2.7 min.", "Its runs, timed or not, include those on the perfect crystal, and any on an element, but not those behind its hull of competing phases."]}}